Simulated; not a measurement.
{"molecule": "HfCpCl", "what": "The cross section and rate for the ionisation of chloro(cyclopentadienyl)hafnium by electrons, with its polarisability, in the gas", "formula": "C5H5ClHf", "ligands": {"Cp": "cyclopentadienyl"}, "about": "Each species is calculated as one molecule in vacuum, in its lowest form found. Molecules are chosen to fill series, and some have never been made.", "series": ["The ions of MCpCl, in the gas", "The ions of HfClX, in the gas", "The ions of HfCpX, in the gas", "The ions of HfCpₙCl, in the gas", "The ions of HfCp₂₋ₙClₙ, in the gas", "The ions of HfCpClₙ, in the gas"], "method": {"structure": "The lowest form found of the neutral, a singlet, from starts that the learned potential OrbMol-v2 proposed. It was relaxed in ωB97X-D3(BJ), in PySCF.", "cross_section": "The binary-encounter-Bethe (BEB) model of Kim and Rudd (Phys. Rev. A 50, 3954), a formula with no fitted constant, on the binding and kinetic energies of Hartree–Fock orbitals from PySCF 2.15.1. Those are in def2-TZVP. The level with the largest share (96%) of the orbital that ωB97X-D3(BJ)'s ion lacks is moved to ωB97M-V's vertical ionisation energy, as is any that lies above that, and the others keep Hartree–Fock's energies, which are often too deep. The rates depend strongly on those levels, so they're rougher than the peak. It's the total over all the ions that a collision gives, but leaves out excitation followed by autoionisation. Orbitals of like energies are listed together. Atoms beyond Ne have that basis uncontracted, and SBKJC core potentials, after Huo and Kim (Chem. Phys. Lett. 319, 576). Ionisation from those cores is left out.", "on_G₀W₀'s_levels": "The same sum, on ωB97X-D3(BJ)'s orbitals in that basis, with their binding energies from PySCF's G₀W₀ (density-fitted, by analytic continuation), and with no level moved. Each estimates a band of the photoelectron spectrum, without spin–orbit coupling, though beyond about 20 eV a real band often breaks up into satellites. Levels that DFT puts deeper than 40 eV only keep DFT's energies, and are marked so. A level's make-up is Löwdin's, in the free atoms' orbitals. Each spin has levels of its own, which only roughly stand for the ion's multiplets.", "dipole_and_polarisability": "ωB97M-V without its VV10 term, in PySCF, with all electrons in x2c-TZVPPall and diffuse functions. The polarisability is the electronic part alone, from the dipole in small static fields."}, "checks_against_measurements": ["On 1 measured peak cross section of a transition metal's compound, BEB on Hartree–Fock's levels is off by 0.30 Å² (2.0%), but that is too few to judge. BEB on G₀W₀'s levels is off by 9.7%.", "The rates, and the cross sections away from the peak, aren't checked.", "On 23 measured first photoelectron bands of transition metals' compounds (mostly closed shells), G₀W₀ is off by a mean of 0.25 eV (2.6%) and at most 0.7 eV, which passes the limit of 5% that was set beforehand. Their deeper levels aren't checked.", "On 16 measured polarisabilities (of hydrides, halides, three metallocenes and OsO4), ωB97M-V is off by a mean of 0.31 Å³ (3.6%), which passes the limit of 6% that was set beforehand, as do its trends. It had no case like this one, so this counts as unchecked."], "doubts": ["Some of these results are doubtful; see the notes after them."], "vertical_ionisation_energy_eV": {"ωB97M-V": 6.79, "PBE0-D3(BJ)": 6.72, "r²SCAN-D4": 6.83, "B2GP-PLYP-D3(BJ)": 6.64, "CCSD(T)": 6.73}, "Hartree–Fock_orbitals_[binding_eV,kinetic_eV,electrons]": [[7.0, 24.0, 2, "moved to the ionisation energy"], [9.7, 28.7, 4], [12.0, 22.0, 4], [12.8, 26.0, 2], [14.9, 36.9, 4], [15.4, 25.0, 2], [15.6, 34.3, 4], [19.9, 26.1, 2], [20.7, 35.8, 4], [26.8, 41.4, 4], [28.2, 15.8, 2], [32.5, 38.6, 2], [43.7, 44.3, 2], [44.7, 42.5, 4], [81.0, 33.0, 2], [306.1, 435.9, 10]], "BEB_cross_section_Å²": {"8 eV": 0.487, "10 eV": 1.35, "12 eV": 2.6, "15 eV": 4.93, "20 eV": 8.93, "30 eV": 14.3, "50 eV": 18.3, "70 eV": 18.9, "100 eV": 18.0, "200 eV": 14.0, "500 eV": 8.09, "1000 eV": 4.88}, "its_peak": {"eV": 68, "Å²": 18.9}, "BEB_rate_coefficient_for_Maxwellian_electrons_m³_per_s": {"kT = 2 eV": {"value": 1.7e-15, "with_the_methods'_highest_and_lowest_ionisation_energies": [1.6e-15, 1.8e-15]}, "kT = 3 eV": {"value": 8.4e-15, "with_the_methods'_highest_and_lowest_ionisation_energies": [8.2e-15, 8.8e-15]}, "kT = 5 eV": {"value": 3.8e-14, "with_the_methods'_highest_and_lowest_ionisation_energies": [3.8e-14, 3.9e-14]}, "kT = 10 eV": {"value": 1.6e-13, "with_the_methods'_highest_and_lowest_ionisation_energies": [1.6e-13, 1.6e-13]}}, "on_G₀W₀'s_levels": {"G₀W₀_levels_[binding_eV,kinetic_eV,electrons,make-up]": [[6.5, 22.7, 2, "54% Hf 5d, 42% Hf 6s"], [9.7, 30.2, 4, "85% C 2p"], [11.4, 22.5, 4, "86% Cl 3p"], [12.0, 26.3, 2, "83% Cl 3p"], [13.7, 37.4, 4, "78% C 2p"], [14.1, 25.6, 2, "83% C 2p"], [14.3, 35.4, 4, "70% C 2p, 27% H 1s"], [18.1, 26.5, 2, "56% C 2p, 29% H 1s"], [18.6, 36.7, 4, "49% C 2p, 25% C 2s"], [23.1, 42.2, 4, "54% C 2s, 29% C 2p"], [23.7, 15.8, 2, "88% Cl 3s"], [27.6, 39.2, 2, "61% C 2s, 24% C 2p"], [41.0, 43.2, 6, "98% Hf 5p", "DFT's"], [73.3, 33.6, 2, "98% Hf 5s", "DFT's"], [280.2, 435.4, 10, "99% C 1s", "DFT's"]], "BEB_cross_section_Å²": {"8 eV": 0.694, "10 eV": 1.65, "12 eV": 3.07, "15 eV": 5.87, "20 eV": 10.4, "30 eV": 16.3, "50 eV": 20.5, "70 eV": 21.0, "100 eV": 20.0, "200 eV": 15.4, "500 eV": 8.83, "1000 eV": 5.31}, "its_peak": {"eV": 66, "Å²": 21.1}, "BEB_rate_coefficient_for_Maxwellian_electrons_m³_per_s": {"kT = 2 eV": 2.1e-15, "kT = 3 eV": 1e-14, "kT = 5 eV": 4.5e-14, "kT = 10 eV": 1.8e-13}, "agreement": "Its first level, at 6.50 eV, is 3% below ωB97M-V's vertical ionisation energy without its spin–orbit shift. Its peak is 12% above that on Hartree–Fock's levels, and its rate at kT = 3 eV is 20% above theirs."}, "in_ωB97M-V": {"dipole_moment_D": 3.52, "mean_polarisability_Å³": 17.6}, "atoms_in_ωB97X-D3(BJ)_Å": "Hf 0.000 0.000 0.000; C -1.403 -1.706 -1.203; C -1.089 -0.694 -2.137; C -1.726 0.499 -1.718; C -2.433 0.218 -0.525; C -2.232 -1.144 -0.210; H -1.061 -2.730 -1.238; H -0.475 -0.811 -3.018; H -1.691 1.450 -2.228; H -3.027 0.920 0.042; H -2.635 -1.662 0.648; Cl 1.894 0.629 1.229", "notes_on_the_results": {"doubts": ["The methods disagree on the spin of HfCpCl: the triplet is lower in r²SCAN-D4, by up to 0.03 eV. The relaxed HfCpCl is taken as the singlet in every method.", "In ωB97M-V, HfCpCl is a mixture of spins (⟨S²⟩ is 0.45, against 0.00 for a pure singlet), and no energy is corrected for that."]}, "run_times": ["ωB97X-D3(BJ) relaxations of a neutral species, with its vibrations, and its single points in four functionals and with spin–orbit coupling, and its ions at that structure, its Hartree–Fock orbitals and its dipole in small fields, in PySCF (12 atoms): 2,394 s on 8 vCPUs (AMD EPYC).", "ωB97X-D3(BJ) single points of a neutral and its cation, with the neutral's Hartree–Fock orbitals and G0W0 levels, in PySCF (12 atoms): 273 s on 8 vCPUs (AMD EPYC)."]}